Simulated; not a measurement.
{"formula": "Li3Fe(CO3)(PO4)", "space_group": "P2_1/m", "property": "refractive index and optical absorption", "method": {"name": "r²SCAN+U by independent particles, moved to HSE06's gap, without excitons, local fields, phonons or spin–orbit coupling", "program": "dft", "known_error": "We have no test on magnets, and in our tests on 54 other crystals with direct gaps over 1.2 eV, it missed the refractive index measured below the gap by 3% on average."}, "notes": ["In a magnet one shift for all transitions is crude, and those within an ion's own shell, which colour many such crystals, are missing.", "The onsets share the error of HSE06's gap. In our tests on 44 magnetic insulators of 3d metals, HSE06 missed the measured gap, mostly an edge of absorption, by 0.7 eV on average, and was usually too wide.", "The remaining notes are on the crystal's structure and ground state.", "In our tests on oxides, the gap in r²SCAN with a U missed measured ones by 0.5 eV on average, and was about as often too wide as too narrow.", "r²SCAN+U can choose the wrong magnetic order, or give one to a crystal that really has none."], "values": {"refractive_index_at_long_wavelengths": 1.64, "electronic_permittivity": 2.71, "refractive_index_at_589_nm": 1.66, "refractive_index_at_589_nm_by_polarisation": {"along b": 1.61, "at 36° from a": 1.68, "at 29° from c": 1.69}, "birefringence_at_long_wavelengths": 0.082, "birefringence_at_589_nm": 0.086, "abbe_number": 59, "onset_of_direct_absorption_at_1_per_μm_eV": 5.99, "onset_above_band_gap_eV": 1.77, "onset_of_direct_absorption_at_10_per_μm_eV": 6.34, "direct_absorption_at_589_nm_per_μm": 0, "efficiency_of_an_ideal_solar_cell_0.5_μm_thick_by_direct_absorption_percent": 0.0}, "structure": {"cell": {"a": 4.96, "b": 6.341, "c": 8.498, "beta": 97.09}, "sites": [["Li", "2e", 0.1964, 0.25, 0.1035], ["Li", "4f", 0.2715, 0.5146, 0.7277], ["Fe", "2e", 0.7872, 0.25, 0.6697], ["C", "2e", 0.6623, 0.25, 0.9629], ["P", "2e", 0.2677, 0.25, 0.4086], ["O", "2e", 0.1683, 0.25, 0.5707], ["O", "2e", 0.4795, 0.25, 0.8396], ["O", "2e", 0.5821, 0.25, 0.4285], ["O", "2e", 0.592, 0.25, 0.1036], ["O", "2e", 0.9115, 0.25, 0.9388], ["O", "4f", 0.1574, 0.0616, 0.3036]], "relaxed_in": "r²SCAN+U (U = 2.5 eV on Fe)", "starting_structure": "a calculated one from the Materials Project"}, "ground_state": {"method": "r²SCAN+U", "program": "dft", "energy_above_hull_meV_per_atom": 51, "magnetic_order": "antiferromagnetic"}, "notes_on_the_results": {"notes": ["Every transition is moved up by 0.71 eV, which makes the least direct gap 4.23 eV, as in HSE06. That is also its band gap, to within 0.02 eV.", "The transition across r²SCAN+U's least direct gap is forbidden or nearly so: its Kane energy 2|p|²/m is under 0.01 eV. No transition at that point up to 3.0 eV higher has a mean Kane energy of 1 eV.", "Direct absorption that is under 1 per μm, but can still matter in a thick piece, begins at the least direct gap of 4.23 eV.", "Some polarisation reaches 1 per μm at 5.80 eV, and at 6.40 eV all of them do, a spread of 0.60 eV. The first polarisation lies at 47° from b and the last at 3° from a, 55° apart. In between, the strongest absorption falls back to 0.83 per μm, at 5.96 eV.", "Up to 11 eV, the mean ε₂, smoothed by 0.1 eV, has peaks of 0.31 at 6.3 eV and 3.3 at 8.8 eV.", "The mean indices, the absorption, its onsets and the efficiency are from n and k averaged over the three principal polarisations, whose permittivities are the eigenvalues of the complex tensor. The electronic permittivity is the mean of those eigenvalues in the static limit, and so needn't be the mean index squared."]}, "run_times": {"this_property": ["HSE06 single point with band energies (52 atoms, 12 k-points, bands at 6 k-points, spin-polarised): 2.0 min on 16 vCPUs (Intel Xeon).", "r²SCAN+U single point with independent-particle optics (52 atoms, 80 k-points, 300 bands, k·p interpolation between the k-points, spin-polarised): 6.1 min on 16 vCPUs (Intel Xeon).", "r²SCAN+U single point with independent-particle optics (52 atoms, 80 k-points, 1 k-point for the optics, 100 empty bands, spin-polarised): 90 s on 16 vCPUs (AMD EPYC).", "Together these used 2.6 vCPU-hours."]}}